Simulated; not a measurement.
{"formula": "CsAgCl2", "space_group": "Cmcm", "property": "point defect", "of": {"defect": "Cl vacancy", "site": ["Cl", "4c", 0, 0.724, 0.25]}, "method": {"name": "r²SCAN+rVV10 supercell at one k-point, searched from several starting structures in PBEsol, corrected for its size, and set against HSE06's band edges", "program": "VASP 6.6.1, with our DFT code for the band edges and the permittivity, and pydefect 0.10.1 for the correction", "known_error": "Seven anion vacancies' levels were 0.6 eV from measured ones on average; formation energies were 0.5 eV off for Schottky and Frenkel pairs, nearly all in halides, and a like calculation of neutral oxygen vacancies was 0.8 eV off."}, "notes": ["The remaining notes are on the crystal's structure and ground state.", "r²SCAN+rVV10 puts Cu's and Ag's filled d levels too high, so such a compound's gap is typically 1 to 2 eV too narrow, and can close."], "caution": "Some of these results are doubtful; see the notes after them.", "structure": {"cell": {"a": 4.348, "b": 19.109, "c": 5.576}, "sites": [["Cs", "4c", 0, 0.0838, 0.25], ["Ag", "4c", 0, 0.3007, 0.25], ["Cl", "4c", 0, 0.4325, 0.25], ["Cl", "4c", 0, 0.724, 0.25]], "relaxed_in": "r²SCAN+rVV10", "starting_structure": "a measured one from the Crystallography Open Database"}, "values": {"host_band_gap_eV": 3.79, "stable_charges": null, "transition_levels": [{"charges": "+1/0", "above_valence_band_eV": null, "below_conduction_band_eV": null}, {"charges": "0/-1", "above_valence_band_eV": null, "below_conduction_band_eV": null}], "formation_energy_with_fermi_level_at_valence_band_top_eV": {"+1": -0.31, "0": null, "-1": 3.09}, "formation_energy_with_fermi_level_in_mid_gap_eV": null, "growth_for_these_energies": {"favours_the_defect": "most", "chemical_potentials_from_elements_at_0_K_eV": {"Cl": -1.39}, "in_equilibrium_with": ["elemental Ag", "solid CsCl from the Materials Project"]}, "opposite_growth": {"chemical_potentials_from_elements_at_0_K_eV": {"Cl": -1.2}, "in_equilibrium_with": ["Cl₂ gas at 1000 K and 1 bar"], "adds_to_formation_energy_eV": 0.19}}, "ground_state": {"method": "r²SCAN+rVV10", "program": "our DFT code", "energy_above_hull_meV_per_atom": 0, "magnetic_order": "none"}, "notes_on_the_results": {"notes": ["Charges from +1 to −1 were calculated, in a supercell of 48 atoms whose images lie 11.2 Å apart. There, at one mean-value k-point, away from Γ, VASP relaxed nine defect structures with PBEsol, and then, with r²SCAN+rVV10, the best at each charge that the defect held. A relaxation stops, often at its first step in the second functional, once it is predicted to gain under 4 meV more in the first or 8 meV in the second, and that gain is counted. One that runs out of steps may have up to 50 meV left. The size correction (after Kumagai and Oba) uses a static permittivity of 6.0 to 9.3 by axis. Of two sites it is on the one that is lowest at a charge of +1, by 0.33 eV in PBEsol. Its other charges were started only there, and on another site its levels may differ.", "Aligned by the mean electrostatic potential, HSE06's valence-band top lies 0.69 eV below r²SCAN+rVV10's, and its conduction-band bottom 0.35 eV above r²SCAN+rVV10's, whose gap is 2.76 eV with the supercell's settings. Unless it is said below, a deep level stays put while those edges move, so its depth changes by that edge's shift.", "The level (0/−1) isn't settled: at a charge of 0, the search for a trapped hole found only one that has at most a quarter of its orbital on any one atom, and whose depth this method can't give. Such a carrier can still be a small polaron that one atom shares with its neighbours. By r²SCAN or r²SCAN+rVV10, with the self-interaction taken out, most that we examined had over two thirds of their orbital on seven atoms. Whatever that state's energy, the charges +1 and −1 cross 1.70 eV above the valence-band top and 2.09 eV below the conduction-band bottom, so the acceptor level is at least that deep. The charge of +1 may not be stable at all, since the state at a charge of 0 may lie lower.", "At a charge of +1, its 4 nearest Ag (at first 2.62 to 2.83 Å away) move by 0.2 to 0.5 Å outwards. At a charge of −1, one Ag atom nearby moves 1.4 Å towards the site, and then has 3 Cl at 2.60 to 2.88 Å and 3 Ag at 2.71 to 2.86 Å, while 3 other Ag atoms move 0.7 to 1.3 Å towards the site.", "These further numbers aren't settled. A state at a charge of 0 isn't counted, since a carrier might trap itself more deeply. If it is counted, then by r²SCAN+rVV10's own states, at +1, 0 and −1, the metastable (0/−1) lies 1.58 eV above the valence-band top. At a charge of 0 the search for a trapped hole found one that is bound by 1.59 eV, but only 16% of it lies on its leading atom. The distortion that traps the hole costs 0.73 eV, so that its light would peak at 1.48 eV.", "There is only a bound on the energy at a charge of 0, so the levels on either side aren't settled, and nor is the energy in mid-gap.", "These numbers aren't settled, and are only for information. The charges that came out stable are +1 and −1. With the Fermi level at the valence-band top, the formation energy came out at 2.84 eV or less at a charge of 0. A bound isn't a run's energy, but that of the next charge with a weakly bound carrier added. Counted from the valence-band top, the runs put the level (+1/−1) at 1.70 eV. In mid-gap the formation energy came out at 1.20 eV.", "Cl₂ is taken as no richer than at 1000 K and 1 bar, and all else is at 0 K. With the Fermi level less than 0.31 eV above the valence-band top, or less than 0.70 eV below the conduction-band bottom, its energy is below zero, so it would form until it had pushed the Fermi level back.", "Only the nearest neighbours are listed, so longer bonds may be left out. HSE06 often makes so wide a gap too narrow, by a few tenths of an eV or, in the widest, by over 2 eV, so levels may lie further from one edge or both than is given, and one just inside the true gap may be missed. The edges' error also passes into the formation energies of charged states, and of those with a shallow or localised carrier."]}, "run_times": {"this_property": ["Our DFT code, r²SCAN single point, 2 runs (8 atoms): 7 s (40 k-points) and 11 s (160 k-points) on 4 vCPUs (AMD EPYC).", "Our DFT code, r²SCAN single point with band energies, 4 runs (8 atoms, 40 k-points): from 6 s (bands at 10 k-points) to 14 s (bands at 76 k-points) on 4 vCPUs (AMD EPYC), summing to 37 s.", "Our DFT code, HSE06 single point with band energies (8 atoms, 48 k-points, bands at 1 k-point): 39 s on 16 vCPUs (Intel Xeon).", "Our DFT code, r²SCAN single point with band energies (8 atoms, 100 k-points, bands at 4 k-points): 12 s on 4 vCPUs (Intel Xeon).", "Our DFT code, r²SCAN DFPT Γ-point phonons, permittivity and Born charges with their ground state (8 atoms, 40 k-points, further k-points of its own for the field's response): 38 s on 16 vCPUs (Intel Xeon).", "pydefect, finite-size charge corrections, 12 runs: 1 to 4 s each on 4 vCPUs, summing to 31 s.", "Its runs, timed or not, include those on the perfect crystal, and any on an element, but not those behind its hull of competing phases."]}}